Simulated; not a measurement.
{"formula": "Sn3O4", "space_group": "P2_1/c", "property": "doping limits", "method": {"name": "r²SCAN+rVV10 supercells of the charged native defects, at one k-point, corrected for their size, and set against HSE06's band edges, with the energies of some that come near setting a limit from a larger supercell of 112 atoms", "program": "VASP 6.6.1, with our DFT code for the band edges and the permittivity, and pydefect 0.10.1 for the correction", "known_error": "Where two crystals' limits differed by 0.75 eV or more, the one with the lower value had reached the higher measured carrier density in 26 of 26 p-type pairs, mostly against three oxides, and 36 of 47 n-type ones, and in wide gaps the limits can be too hopeful by 0.7 eV or more."}, "notes": ["A limit is the Fermi level at which the first of these native defects costs nothing, and says nothing of whether a dopant dissolves or is shallow.", "The remaining notes are on the crystal's structure and ground state.", "The gap in r²SCAN+rVV10 is typically 20 to 30% too narrow, by our tests."], "values": {"host_band_gap_eV": 2.49, "p_type_limit_above_valence_band_eV": 0.1, "n_type_limit_below_conduction_band_eV": -0.3, "growth_for_these_limits": "the only one that competing phases leave"}, "structure": {"cell": {"a": 8.142, "b": 4.843, "c": 5.751, "beta": 94.85}, "sites": [["Sn", "2a", 0, 0, 0], ["Sn", "4e", 0.3263, 0.0018, 0.7091], ["O", "4e", 0.0965, 0.1975, 0.7245], ["O", "4e", 0.2313, 0.6802, 0.5028]], "relaxed_in": "r²SCAN+rVV10", "starting_structure": "a calculated one from the Materials Cloud three-dimensional crystals database, as copied in the data set Massive Atomic Diversity"}, "ground_state": {"method": "r²SCAN+rVV10", "program": "our DFT code", "energy_above_hull_meV_per_atom": 25, "magnetic_order": "none"}, "notes_on_the_results": {"notes": ["The limits are from vacancies of Sn and O; interstitial Sn and O; the antisites Sn on O and O on Sn. Net charges are in brackets, with any spin. The elements' usual charges are no guide here, so each is taken with its electrons paired at growing charges of both signs, up to one that is too great for it, and beyond 4 only as far as its ions' full charges lead. Unpaired electrons are tried where one of those states has a level for them. A listed state needn't be the defect's stable one anywhere in the gap, and at a high charge may include carriers that the host traps beside it. A defect that rebuilds its bonds in a way that wasn't calculated may cost less, which would make a limit too hopeful. The supercell has 56 atoms, and its images lie 9.7 Å apart. There, at one mean-value k-point, away from Γ, VASP relaxed 174 defect structures with PBEsol, and then, with r²SCAN+rVV10, each defect's best at each charge that it held. A relaxation stops, often at its first step in the second functional, once it is predicted to gain under 4 meV more in the first or 8 meV in the second, and that gain is counted. One that runs out of steps may have up to 50 meV left. The size correction (after Kumagai and Oba) uses a static permittivity of 10.6 to 11.9 by axis.", "Aligned by the mean electrostatic potential, HSE06's valence-band top lies 0.27 eV below r²SCAN+rVV10's, and its conduction-band bottom 0.15 eV above r²SCAN+rVV10's, whose gap is 2.07 eV with the supercell's settings. These values leave out spin–orbit coupling, which hardly changes the ground state's gap. The chemical potentials are bounded by the crystal's competing phases, calculated in our DFT code with r²SCAN+rVV10 at 0 K, and by O₂ at 1000 K and 1 bar, with free energies from CODATA and the NIST-JANAF tables. Any lower form of its own formula is ignored. These energies put the crystal 25 meV per atom above its competing phases of other formulas, which is within the functional's error, so it is taken as level with them, which narrows the chemical potentials' range or fixes them.", "With r²SCAN+rVV10, VASP also relaxed the defects that come within 0.2 eV of setting a limit in a larger supercell, of 112 atoms whose images lie 12.7 Å apart, and corrected them likewise. That changed their energies by +0.08 eV for the O vacancy (2+), +0.22 eV for Sn on O (4+), −0.03 eV for interstitial O (2−), −0.11 eV for interstitial O (3−, spin 1/2) and +0.25 eV for the O vacancy (2−). The results include those changes, while the structures and the other defects' energies are the first cell's. The first cell alone gave a p-type limit of 0.14 eV and an n-type limit of −0.31 eV. In our tests, doubling the cell once more moved such defects' pinning levels by 0.03 eV on average, either way, and by 0.16 at most.", "p-type limit: 0.10 eV, counted from the valence-band top into the gap. With the Fermi level there, the O vacancy (2+) costs nothing. The mean of this limit and that from DD-RSH-CAM's edge is too near zero to tell whether p-type doping is hindered. This is with chemical potentials, counted from the elements at 0 K, of 0.00 eV for Sn and −2.93 eV for O, in equilibrium with elemental Sn and solid SnO₂ from the Materials Project.", "In that growth, with the Fermi level at the valence-band top, the formation energies, in the order in which the donors would pin it, are −0.20 eV for the O vacancy (2+), 0.28 eV for Sn on O (4+), 0.43 eV for interstitial Sn (4+), 0.34 eV for Sn on O (3+, spin 1/2), 0.46 eV for interstitial Sn (3+, spin 1/2), 0.44 eV for interstitial Sn (2+), 0.96 eV for Sn on O (2+), 2.35 eV for interstitial O (3+, spin 1/2), 0.81 eV for the O vacancy (+, spin 1/2), 1.64 eV for interstitial O (2+), 3.53 eV for interstitial O (4+), 1.51 eV for interstitial O (+, spin 1/2), 1.62 eV for interstitial Sn (+, spin 1/2), 2.06 eV for Sn on O (+, spin 1/2), 5.52 eV for the Sn vacancy (2+), 9.46 eV for O on Sn (2+) and 8.97 eV for O on Sn (+, spin 1/2). Where a defect costs more at a greater charge, by these energies it never takes that charge with the Fermi level in the gap. Around the O vacancy (2+), its 3 nearest Sn (at first 2.06 to 2.11 Å away) move by 0.2 to 0.5 Å outwards.", "n-type limit: −0.30 eV, counted from the conduction-band bottom into the gap, and so inside the band. Only with the Fermi level there would interstitial O (2−) cost nothing. In a gap this wide, the error in that edge leaves it open whether n-type doping is hindered. This is in the same growth.", "In that growth, with the Fermi level at the conduction-band bottom, the formation energies, in the order in which the acceptors would pin it, are 0.60 eV for interstitial O (2−), 1.29 eV for interstitial O (3−, spin 1/2), 1.07 eV for the Sn vacancy (2−), 2.32 eV for O on Sn (4−), 2.32 eV for interstitial O (4−), 1.27 eV for the O vacancy (2−), 3.54 eV for the Sn vacancy (4−), 2.80 eV for O on Sn (3−, spin 1/2), 1.03 eV for the O vacancy (−, spin 1/2), 6.28 eV for O on Sn (6−), 1.20 eV for interstitial O (−, spin 1/2), 4.84 eV for Sn on O (4−), 2.49 eV for Sn on O (2−), 5.21 eV for interstitial Sn (4−), 4.20 eV for the Sn vacancy (3−, spin 1/2), 4.30 eV for interstitial Sn (3−, spin 1/2), 2.98 eV for interstitial Sn (2−), 4.53 eV for Sn on O (3−, spin 1/2), 3.23 eV for O on Sn (2−), 2.66 eV for Sn on O (−, spin 1/2), 3.31 eV for interstitial Sn (−, spin 1/2) and 4.56 eV for O on Sn (−, spin 1/2). Where a defect costs more at a greater charge, by these energies it never takes that charge with the Fermi level in the gap. Interstitial O (2−) has 4 Sn at 2.15 to 2.49 Å.", "HSE06 often falls short in a gap this wide. DD-RSH-CAM, a hybrid whose exact exchange follows the crystal's screening in r²SCAN, puts the band edges 2.8 eV apart, by our DFT code and without spin–orbit coupling. In oxides that is often 0.5 eV or more too wide. With its edges in place of HSE06's, the same defects would give a p-type limit of 0.34 eV. In our tests on four oxides and nitrides, published n-type limits lay within about 0.2 eV of DD-RSH-CAM's, and three p-type ones between the two hybrids'.", "The Sn vacancy (4+), the Sn vacancy (+), the Sn vacancy (3+), the O vacancy (4+), the O vacancy (3+), Sn on O (6+), Sn on O (5+), O on Sn (4+), O on Sn (3+) and the Sn vacancy (−) are left out, since each doesn't hold that charge here, and takes electrons from the valence band or from distant atoms. The O vacancy (4−), the O vacancy (3−) and O on Sn (5−) are left out, since each doesn't hold that charge here, and gives electrons to the conduction band or to distant atoms. Whether a defect holds a charge was tested only in PBEsol or r²SCAN, so a state that is left out might be held with the Fermi level between r²SCAN's band edge and HSE06's. Both limits lie beyond r²SCAN's own band edges, so such a state could pin the Fermi level sooner. A hole or an electron in a wide orbital that is made of a band's own states is taken to move with that band's edge from r²SCAN to HSE06. The formation energies above include that change, which is 0.54 eV for interstitial O (4+), 0.27 eV for interstitial O (3+, spin 1/2), 0.54 eV for O on Sn (2+), 0.60 eV for interstitial Sn (4−), 0.45 eV for interstitial Sn (3−, spin 1/2), 0.30 eV for interstitial O (4−), 0.15 eV for interstitial O (3−, spin 1/2) and 0.15 eV for Sn on O (3−, spin 1/2)."]}, "run_times": {"this_property": ["Our DFT code, r²SCAN single point, 2 runs (14 atoms): 6 s (48 k-points) and 15 s (160 k-points) on 4 vCPUs.", "Our DFT code, r²SCAN single point with band energies, 4 runs (14 atoms): from 7 s (48 k-points, bands at 24 k-points) to 20 s (48 k-points, bands at 97 k-points) on 4 vCPUs, summing to 46 s.", "Our DFT code, HSE06 single point with band energies (14 atoms, 48 k-points, bands at 7 k-points): 1.8 min on 16 vCPUs (AMD EPYC).", "Our DFT code, r²SCAN DFPT Γ-point phonons, permittivity and Born charges with their ground state (14 atoms, 72 k-points, further k-points of its own for the field's response): 45 s on 16 vCPUs (AMD EPYC).", "pydefect, finite-size charge corrections, 220 runs: 2 to 4 s each on 4 vCPUs, summing to 8.8 min.", "Our DFT code, r²SCAN DFPT permittivity and Born charges with their ground state (14 atoms, 72 k-points, further k-points of its own for the field's response): 20 s on 16 vCPUs (AMD EPYC).", "Our DFT code, RPA@r²SCAN dielectric matrix at one q-point with its ground state (14 atoms, 2 k-points, 943 empty bands, 150 eV screening cutoff): 31 s on 16 vCPUs (AMD EPYC).", "Our DFT code, DD-RSH-CAM single point (14 atoms, 48 k-points): 40 s on 16 vCPUs (AMD EPYC).", "Our DFT code, DD-RSH-CAM's screened stand-in single point with band energies (14 atoms, 48 k-points, bands at 7 k-points): 2.0 min on 16 vCPUs (AMD EPYC).", "Its runs, timed or not, include those on the perfect crystal, and any on an element, but not those behind its hull of competing phases."]}}